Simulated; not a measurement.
{"film": "Co", "face": "Co(0001)", "precursor": "Co(acac)2", "co_reactants": ["SiH4"], "abbreviations": {"Hacac": "acetylacetone (enol), C5H8O2", "acac": "acetylacetonate, C5H7O2"}, "about": "A calculated cycle of thermal atomic layer deposition (ALD), in growth on one face of the film itself, so it says nothing of nucleation on another material. Its values are calculated, and use a measurement only where they say so. The precursor and the process may never have been tried, and volatility wasn't calculated. * marks an adsorbed species, (g) a gas and (s) a solid. Formulas show which atoms are joined, and no multiple bonds.", "caveat": "In rev-vdW-DF2's tests of this slab with Cl, CO and an adatom, a finer k-mesh than the energies' moved an energy of adsorption by up to 0.02 eV (1.2%), a wider cell (where the site was the same) by 0.01 eV (0.7%), and more held layers by 0.02 eV (0.9%), where the percentages are of those energies' mean size. r²SCAN+rVV10 makes the clean slab a stronger magnet than rev-vdW-DF2 does (1.80 μB an atom against 1.67), and can stand apart on it: counted from CH₄ and H₂, it puts a C atom 0.67 eV higher, against at most 0.13 on the pure metals without spin.", "series": ["Thermal ALD on Co(0001) with SiH4, in which the metal's precursor changes", "Thermal ALD on Co(0001) from Co(acac)2, in which the co-reactant changes", "Thermal ALD from Co(acac)2 and SiH4, in which the film or its face changes"], "conditions": "Co(acac)2 at 10 Pa for 2 s, then SiH4 at 100 Pa for 10 s, each followed by 5 s in vacuum.", "method": {"slab": "The slab was cut from the crystal at rev-vdW-DF2's lattice (a = 2.478, c = 4.003 Å), and is 6.0 Å thick, with its lowest 50% of atoms held. It's a magnet in rev-vdW-DF2, with up to 1.7 μB on an atom, and the learned potentials that proposed its structures take no spin.", "dft": "Plane-wave PAW DFT in our DFT code. Each adsorbed fragment and each step was calculated alone on a slab about 11 to 14 Å wide. Learned potentials proposed poses and paths, and rev-vdW-DF2 gave the structures and the adsorbates' harmonic vibrations. r²SCAN+rVV10, optB88-vdW and RPBE are single points on those. optB88-vdW is close kin to rev-vdW-DF2, so their agreement shows little. RPBE has no dispersion, and can leave a molecule unbound on those structures, which acts as a false barrier to its landing, so its kinetics means little for bulky precursors.", "network": "The steps were listed by rule: the loss of each ligand, the scissions of small fragments, chosen transfers of H and of ligands, and the ways to volatile products. A step outside that list may be faster. A metal complex or silane that any of our cycles doses is taken only in the pose in which it lands, even where a step makes it on the face. Some have a form that is lower by 0.2 to about 2 eV, so such a step can be far too slow. A larger ligand breaks down only by the one or two routes that a rough search with the learned potential PET-MAD found easiest, and takes H in one order. That choice matters: for one Ru precursor, adding other cycles' carbon fragments cut the growth 7 to 600 times, and the precursor's own deposition thousands of times.", "rates": "Harmonic transition-state theory, on the adsorbates' own modes less a saddle's lowest, with those under 50 cm⁻¹ raised to that, and ideal gases with their full entropy. There's no tunnelling, and equivalent paths count once. Diffusion and a molecule's landing in its adsorbed state are assumed to have no barrier. An atom joins or leaves a solid, with no barrier, as a bare adatom. On a flat face a lone one usually lies well above the solid, so the last ligand may leave more easily at a real step or island. A metal atom can also do so with one of the face's O, as at a kink, and in a further run with one halogen. Either can give etching, which may or may not be real. Where DFT's layers of a compound film's own elements, or of Al or Zn, gather into islands, atoms also pass straight between those and the solids, which can speed etching as well as growth, though a step's values are a lone adatom's. Other atoms first have to leave theirs.", "simulation": "Our own mean-field rate equations, with 15 sites a nm² and nothing fitted to measurements, ran from the clean face for up to 100 cycles. Residues can go on building up for thousands, so even a growth that isn't marked as still changing may later fall, or stop. By-products never return, one with a metal, Si or B but no C or H leaves no faster than its vapour pressure in that functional allows (where it isn't also a reactant, and the calculated solids and 100 Pa of O2 can make it up; RPBE's is often many powers of ten above the others', and can give false etching), and the face keeps its structure. In a cycle, residues stay on top and block the face, and a solid that their chemical potentials favour is only noted. The precursor was also run by itself, on the steps that all its cycles on this face share, and once more with its metal's carbides, nitrides, oxides and phosphides free to grow and one atomic layer of the film within reach. Any carbon of its own can also become graphite, with no barrier, in a third such run, and in no other. In those three its own O, and its N except on a nitride, are crowded as its other fragments are. No other solid has a surface of its own, so the model can miss the growth of an oxide that ends a real window. The cycles ended sooner only where they repeated exactly, or were very slow to integrate. Any others are marked as still changing if their deposit varied by over 5% plus 0.005 atoms a nm² in the last 30, unless they swing. A swing's mean can depend on the time steps. Si or B that nothing takes up stays adsorbed, so its dose limits itself by assumption. Bare foreign adatoms that are under 1e-20 a site name no solid, unless the face also holds islands of them, or bare carbon chains.", "crowding": "A fragment's binding weakens as in DFT's layers of it, or of one with the same two or more atoms other than H, and steeply beyond the densest, which a small cell can make too sharp for a large ligand. Any other, and NH3, is raised by the layer's spreading pressure times its van der Waals footprint, and if it's volatile by at most its binding. Any attraction in DFT's layers is left out, unless single atoms gather into islands. A gas with a calculated vapour pressure counts as volatile above 1e-4 Pa, a sharp switch that can itself start or stop the growth. Only this cycle's own layers lend their curves, so another cycle on this face may crowd the same fragment differently. A molecule that may lie on top of the layer takes almost no room, so one that evaporates slowly can pile up past a layer. A metal complex's saddle is raised as its reactants are, and any other by the mean of its two sides. There are no hydrogen bonds between unlike species, so NH3 and H2O are hindered too much. In 5678 of our rev-vdW-DF2 calculations of a fragment or a saddle in a layer of another, made after this rule was chosen, the mean rise was 0.52 eV, and 0.80 eV by this rule, whose mean error was 0.50 eV (77% of the rises' mean size). 40% of those layers were of O, CO, Cl or F, and 75% on pure metals. A full layer can jam, since a step's products need their whole size in it, which can give a false lack of growth. Growth can be very sensitive to those sizes: making one residue 7% smaller cut one cycle's a hundredfold, and giving fragments that differ only in H their own sizes, in place of one, moved some onsets by over 200 K, in several functionals alike. The model also assumes that H crowds only H, that bare metal atoms crowd only each other, that a co-reactant's own O, N, halogen, Si, B, Al or Zn species crowd only each other (but for O beside a halide or oxide precursor), and that all the rest crowd each other. In DFT's layers those groups do crowd each other. The assumption stands in for a real layer's defects and for reactions on top of it, so the groups' amounts can add up to more than a real face holds. One further run has a single group. Where a layer was calculated in two cells, and its lone fragment binds more strongly in the wider one than in the narrower, that gain is left out, as is any smaller repulsion."}, "checks_against_measurements": ["This model missed our pass mark against published processes (70% of each outcome right, and temperatures within 50 K, better than guessing their median and 75% in order). So did an earlier version, whose cases guided its changes. It ran at its own doses, on flat faces, and is fitted to no case, but wasn't built blind to any. Growth counted, self-limited or not, at any temperature that the paper tried, unless one foreign solid stayed favoured. The figures are rev-vdW-DF2's. Its new cases are too few for a pass. Of 6 processes that grew the metal, it grew it in 3, but all of those are just old cases with one more dose. In 6 that grew an oxide or a nitride, it grew no metal, but nothing else either. For 7 precursors, its temperatures of decomposition were a mean 219 K from the published ones (42% of the absolute temperature; +162 K with its sign), or 120 K (23%; +40 K) if their carbon can become graphite, against 85 K for guessing their median. Many of the published ones are only upper bounds, and one is disputed. On the old cases, which are no test of the changes, it grew the metal in 19 of the 24 that did (RPBE in 4, and rev-vdW-DF2 in 2 if every adsorbate crowds every other), and wrongly in 3 of the 11 that didn't. It was off by 78 K (16%; +58 K) in 18 lowest reported temperatures of growth, against 47 K for guessing, and by 267 K (50%; +255 K) in 8 of decomposition, or 126 K (24%; +37 K) with graphite, against 86 K. Temperatures outside 50 to 650 °C count as those ends, and without graphite 9 of the 15 precursors didn't decompose below 650 °C. Most of the processes that grew the metal burn the ligands of Ru, Rh or Ir, and none confirms the model's growth from a chloride, or of a silicide or an aluminide.", "The model also missed our pass mark on published processes for Co, Cu, Ni, Pt, W and four nitrides, with no silicide or aluminide among them. They were listed beforehand, but the model was then changed after runs on closely related cycles, and a few weren't calculated. In rev-vdW-DF2 it grew the metal in 13 of 15 that did (7 if every adsorbate crowds every other, and 4 in RPBE), though two of those were only a Cu precursor's own decomposition. The count stayed at 13 until more of nitrogen's steps were added, which made it 14, but that came after these results had been seen, so the gain is no test. It grew the metal in just 2 of 12 more that had been set aside as poorer tests. It grew a conducting nitride in 2 of 10 that did, and only from 450 °C. Of 28 that gave an oxide, another nitride or nothing, it wrongly grew the conductor in 11 (4 with that crowding), and nothing in 14. With O₂ or O₃ as the only co-reactant, all 12 processes of Co, Cu, Ni and W really gave oxides, but it gave the metal in 7. It was off by a mean 122 K (23% of the absolute temperature; +89 K with its sign) in 11 lowest reported temperatures of growth, most of all on the nitrides, against 79 K for guessing their median. In 11 temperatures of decomposition, many only bounds and none on Cu or Ni, it was off by 264 K (51%; +264 K), or 135 K (26%; +84 K) with graphite, against 66 K. Those figures count as 650 °C the 2 that didn't grow below that, and the 7 that didn't decompose (1 with graphite).", "Against the tabulated enthalpies of 26 whole reactions of 12 precursors (halides, carbonyls and RuO₄), for each molecule of precursor, the mean absolute error was 1.57 eV (47% of the mean size) in rev-vdW-DF2, 1.59 (47%) in r²SCAN+rVV10, 1.94 (57%) in optB88-vdW and 1.76 (52%) in RPBE. Every one was too far uphill in every method, so the methods' spread doesn't show this error. VASP repeated three of them in all but RPBE, and was a further 0.05 to 0.36 eV uphill (2% to 13% of the error). In rev-vdW-DF2, 93 differences between them of over 0.3 eV (5.1 on average) were 15% off, and 95% had the right sign. So rev-vdW-DF2 missed our pass mark (0.5 eV and 15%). For 3 that burn two precursors' ligands, the mean absolute error was 5.53 eV (8.9% of the mean size) in rev-vdW-DF2, 4.46 (7.1%) in r²SCAN+rVV10, 5.67 (9.1%) in optB88-vdW and 4.88 (7.8%) in RPBE. So rev-vdW-DF2 missed our pass mark (the same).", "Against 15 barriers of small molecules on Ru, Rh, Ir and NiAl, derived from measurements (three are those of functionals that match molecular beams, one of them RPBE), the mean absolute error was 0.41 eV (46% of the mean size) in rev-vdW-DF2, 0.50 (55%) in r²SCAN+rVV10, 0.35 (39%) in optB88-vdW and 0.16 (18%) in RPBE. On average rev-vdW-DF2 put the 7 from the gas 0.56 eV (77%) too low, the 5 splittings on the surface 0.29 eV (31%) too low and the 3 recombinations 0.28 eV (22%) too high. In rev-vdW-DF2, 29 differences between them of over 0.2 eV (0.87 on average) were 58% off, and 86% had the right sign. So rev-vdW-DF2 missed our pass mark (0.2 eV and 25%, with differences under 50% off and 85% right in sign). RPBE met it. Trends between faces are barely tested. No measured case had a halogen, a precursor or a large ligand, or was on Mo or a silicide.", "Against 9 binding energies of H, O and small molecules on Ru, Rh and Ir, derived from measurements, the mean absolute error was 0.33 eV (29% of the mean size) in rev-vdW-DF2, 0.49 (43%) in r²SCAN+rVV10, 0.33 (29%) in optB88-vdW and 0.29 (25%) in RPBE. In rev-vdW-DF2, all of them were too strong. RPBE's error is mostly that of NH₃ and two alkanes, which it binds too weakly or not at all. In rev-vdW-DF2, 7 differences between them of over 0.2 eV (0.61 on average) were 25% off, and 100% had the right sign. So rev-vdW-DF2 missed our pass mark (0.2 eV and 25%, with differences under 50% off and 85% right in sign). Trends between faces are barely tested. No measured case had a halogen, a precursor or a large ligand, or was on Mo or a compound."], "this_network": {"fragments": 67, "steps": {"with a saddle": 82, "with no saddle on their lowest proposed path": 4, "with an estimated top": 6, "dropped, since a fragment of theirs falls apart by itself": 2}, "layers": 14}, "how_steps_are_given": "Each functional's list is the reaction energy and the barrier (electronic, in eV), and log10 of the rate constant per second at 200, 300 and 400 °C. All are for the bare face, and count from reactants that lie apart, so crowding changes them. A rate is the constant times each reactant's coverage, and a landing's is for one site at its dose's pressure. The bonds and the prefactor are rev-vdW-DF2's, and the prefactor goes with the electronic barrier at 300 °C. The lists of fastest steps rank only scissions, chosen transfers and desorption, and not additions or most other reverse steps, which may be faster.", "cycle": {"simulation": "rev-vdW-DF2's at 400 °C", "outcome": "no growth of Co, with solid Si favoured", "route": "A closed route for one unit of film, which doesn't run at any useful rate. It's pieced together from the commonest steps in any of that simulation's cycles, with a preference for taking up a co-reactant and for ordinary by-products.", "net": {"reaction": "Co(acac)2(g) + 9/5 SiH4(g) → Co(s) + 9/5 SiH3OC(CH3)(CHC(CH3)(O))(g) + 1/5 CO2(g) + 4/5 CH4(g)", "electronic energy, and free energy at 200, 300 and 400 °C with each gas at 1 bar, in eV": {"rev-vdW-DF2": [-1.72, -1.75, -1.79, -1.82], "r²SCAN+rVV10": [-1.41, -1.44, -1.48, -1.51], "optB88-vdW": [-1.59, -1.61, -1.65, -1.69], "RPBE": [-1.48, -1.51, -1.54, -1.58]}, "agreement": "The functionals agree on the sign at 300 °C, where they differ by up to 0.31 eV, or 19% of its mean size.", "by_other_methods": {"about": "Enthalpy at 298 K, partly from measurement. The gases and the solid's free atoms are in each method, in Gaussians, with rev-vdW-DF2's vibrations. The atoms condense by their elements' measured enthalpies of sublimation (CRC Handbook, 2000), and a compound forms from its elements in rev-vdW-DF2. It has no spin–orbit coupling, whose lowering of a heavy atom would put deposition further downhill. No rate or simulation uses it. Against the tabulated enthalpies of 12 reductions of gaseous halides and oxides by H₂, the mean absolute error was 0.46 eV (20% of the mean size) in ωB97M-V, 0.55 (23%) in ωB97M(2) and 0.35 (15%) in CCSD(T). So ωB97M-V missed our pass mark (0.5 eV and 15%). On the 26 reactions by which the slabs' methods were checked, the mean absolute error was 0.72 eV (21% of the mean size) in ωB97M-V, 0.85 (25%) in ωB97M(2) and 0.32 (9.4%) in CCSD(T). On the 3 that burn ligands, the mean absolute error was 1.68 eV (2.7% of the mean size) in ωB97M-V, 1.68 (2.7%) in ωB97M(2) and 0.32 (2.1%) in CCSD(T) (on the 1 that gave a value). No scored case had Rh or Ir. The double hybrid ωB97M(2) can break down on Ni and Co complexes: it gives 4.0 eV for Ni(CO)4 → Ni + 4 CO, over twice CCSD(T)'s 1.9. No scored case had Co.", "enthalpy_at_25_°C_eV": {"ωB97M-V": -1.46, "ωB97M(2)": -1.2}}}, "doses": [{"dose": "Co(acac)2", "sum": "Co(acac)2(g) + 4 CHCC* + 9/5 Si* → Co(s) + 9/5 SiH3OC(CH3)(CHC(CH3)(O))(g) + 1/5 CO2(g) + 64/5 C*", "steps": [{"step": "Co(acac)2(g) → Co(acac)2*", "rev-vdW-DF2": [-2.58, 0.0, 3.7, 3.7, 3.6], "r²SCAN+rVV10": [-2.63, 0.0, 3.7, 3.7, 3.6], "optB88-vdW": [-2.51, 0.0, 3.7, 3.7, 3.6], "RPBE": [1.26, 1.26, -17.5, -15.1, -13.5]}, {"step": "Co(acac)2* → Co(CH3C(O)CHC(CH2)O)(acac)* + H*", "rev-vdW-DF2": [-0.37, 0.32, 10.5, 10.9, 11.2], "r²SCAN+rVV10": [-0.37, 0.38, 9.9, 10.4, 10.7], "optB88-vdW": [-0.29, 0.43, 9.4, 10.0, 10.4], "RPBE": [-0.11, 0.6, 7.6, 8.5, 9.1], "bonds_at_the_saddle": "C–H 1.46 Å", "log10_prefactor": 13.7}, {"step": "Co(CH3C(O)CHC(CH2)O)(acac)* → Co(acac)* + CH3C(O)CHC(CH2)O*", "note": "Its lowest proposed path only rose, with no saddle, so the barrier is a lower bound for that path.", "rev-vdW-DF2": [0.42, 0.75, 6.0, 7.2, 8.1], "r²SCAN+rVV10": [0.27, 0.29, 10.9, 11.3, 11.6], "optB88-vdW": [0.57, 0.84, 5.0, 6.5, 7.5], "RPBE": [0.26, 0.73, 6.1, 7.4, 8.2], "log10_prefactor": 13.8}, {"step": "Co(acac)* → Co* + acac*", "rev-vdW-DF2": [0.09, 0.54, 6.2, 7.2, 8.0], "r²SCAN+rVV10": [-0.03, 0.57, 5.8, 6.9, 7.7], "optB88-vdW": [0.08, 0.52, 6.4, 7.4, 8.1], "RPBE": [0.09, 0.63, 5.3, 6.5, 7.3], "bonds_at_the_saddle": "Co–O 2.71 Å", "log10_prefactor": 12.0}, {"step": "CH3C(O)CHC(CH2)O* → CH2C(O)CHC(CH2)O* + H*", "times": "1/5", "rev-vdW-DF2": [-0.13, 0.78, 6.0, 7.2, 8.1], "r²SCAN+rVV10": [-0.29, 0.96, 4.1, 5.7, 6.8], "optB88-vdW": [-0.01, 0.84, 5.4, 6.7, 7.7], "RPBE": [0.14, 0.9, 4.7, 6.2, 7.2], "bonds_at_the_saddle": "C–H 1.51 Å", "log10_prefactor": 14.1}, {"step": "CH2C(O)CHC(CH2)O* → CH2C(O)CHC(CH)O* + H*", "times": "1/5", "rev-vdW-DF2": [0.21, 0.79, 6.2, 7.5, 8.4], "r²SCAN+rVV10": [0.13, 0.98, 4.2, 5.8, 7.0], "optB88-vdW": [0.27, 0.86, 5.5, 6.9, 7.8], "RPBE": [0.32, 0.91, 4.9, 6.4, 7.5], "bonds_at_the_saddle": "C–H 1.76 Å", "log10_prefactor": 14.5}, {"step": "CH2C(O)CHC(CH)O* → CH2C(O)CHC(C)O* + H*", "times": "1/5", "rev-vdW-DF2": [0.07, 0.61, 7.7, 8.7, 9.4], "r²SCAN+rVV10": [0.25, 0.79, 5.8, 7.1, 8.0], "optB88-vdW": [0.12, 0.66, 7.1, 8.2, 9.0], "RPBE": [0.15, 0.7, 6.7, 7.8, 8.7], "bonds_at_the_saddle": "C–H 1.65 Å", "log10_prefactor": 14.0}, {"step": "CH2C(O)CHC(C)O* → CH2C(O)CHCC* + O*", "times": "1/5", "rev-vdW-DF2": [-0.54, 0.99, 3.2, 5.0, 6.3], "r²SCAN+rVV10": [-0.34, 0.92, 4.0, 5.7, 6.8], "optB88-vdW": [-0.6, 0.98, 3.4, 5.2, 6.4], "RPBE": [-0.66, 1.08, 2.3, 4.3, 5.6], "bonds_at_the_saddle": "C–O 1.89 Å", "log10_prefactor": 13.8}, {"step": "CH2C(O)CHCC* → CCCHCO* + CH2*", "times": "1/5", "rev-vdW-DF2": [0.35, 0.65, 7.2, 8.3, 9.0], "r²SCAN+rVV10": [0.61, 0.66, 7.1, 8.2, 9.0], "optB88-vdW": [0.42, 0.73, 6.3, 7.5, 8.4], "RPBE": [0.44, 0.76, 6.0, 7.3, 8.2], "bonds_at_the_saddle": "C–C 1.97 Å", "log10_prefactor": 14.0}, {"step": "CCCHCO* → CHCC* + CO*", "times": "1/5", "rev-vdW-DF2": [-0.33, 0.53, 8.2, 9.2, 9.9], "r²SCAN+rVV10": [-0.25, 0.49, 8.7, 9.6, 10.2], "optB88-vdW": [-0.3, 0.53, 8.2, 9.2, 9.9], "RPBE": [-0.38, 0.32, 10.5, 11.0, 11.4], "bonds_at_the_saddle": "C–C 1.68 Å", "log10_prefactor": 13.9}, {"step": "CHCC* → C2* + CH*", "times": "21/5", "rev-vdW-DF2": [0.15, 1.06, 1.6, 3.6, 4.9], "r²SCAN+rVV10": [0.31, 1.14, 0.8, 2.8, 4.3], "optB88-vdW": [0.1, 1.03, 1.9, 3.8, 5.1], "RPBE": [0.17, 1.09, 1.3, 3.3, 4.7], "bonds_at_the_saddle": "C–C 2.19 Å", "log10_prefactor": 12.9}, {"step": "C2* → 2 C*", "times": "21/5", "rev-vdW-DF2": [0.29, 1.45, -2.0, 0.7, 2.5], "r²SCAN+rVV10": [1.29, 2.15, -9.4, -5.5, -2.7], "optB88-vdW": [0.31, 1.49, -2.4, 0.3, 2.2], "RPBE": [0.58, 1.64, -4.0, -1.0, 1.1], "bonds_at_the_saddle": "C–C 1.90 Å", "log10_prefactor": 13.4}, {"step": "CO* + O* → CO2*", "times": "1/5", "rev-vdW-DF2": [1.2, 1.43, -2.2, 0.5, 2.4], "r²SCAN+rVV10": [1.07, 1.16, 0.7, 2.8, 4.4], "optB88-vdW": [1.15, 1.41, -2.0, 0.6, 2.5], "RPBE": [0.49, 1.3, -0.8, 1.6, 3.3], "bonds_at_the_saddle": "O–C 1.59 Å", "log10_prefactor": 13.0}, {"step": "CO2* → CO2(g)", "times": "1/5", "rev-vdW-DF2": [0.16, 0.16, 12.5, 12.6, 12.7], "r²SCAN+rVV10": [0.23, 0.23, 11.7, 12.0, 12.1], "optB88-vdW": [0.21, 0.21, 11.9, 12.1, 12.3], "RPBE": [-0.07, 0.0, 13.0, 13.1, 13.1], "log10_prefactor": 14.0}, {"step": "CH2* → CH* + H*", "times": "1/5", "rev-vdW-DF2": [-0.38, 0.19, 11.6, 11.9, 12.1], "r²SCAN+rVV10": [-0.24, 0.37, 9.7, 10.3, 10.7], "optB88-vdW": [-0.37, 0.22, 11.3, 11.6, 11.8], "RPBE": [-0.31, 0.25, 11.0, 11.4, 11.6], "bonds_at_the_saddle": "C–H 1.58 Å", "log10_prefactor": 13.5}, {"step": "CH* → C* + H*", "times": "22/5", "rev-vdW-DF2": [0.28, 1.03, 3.3, 5.1, 6.3], "r²SCAN+rVV10": [0.4, 1.22, 1.3, 3.4, 4.9], "optB88-vdW": [0.33, 1.09, 2.7, 4.5, 5.9], "RPBE": [0.44, 1.2, 1.6, 3.6, 5.1], "bonds_at_the_saddle": "C–H 1.66 Å", "log10_prefactor": 14.2}, {"step": "CH3C(O)CHC(CH2)O* + H* → acac*", "times": "4/5", "rev-vdW-DF2": [0.12, 0.96, 3.3, 5.2, 6.5], "r²SCAN+rVV10": [0.06, 0.99, 3.1, 5.0, 6.3], "optB88-vdW": [0.0, 0.94, 3.6, 5.4, 6.7], "RPBE": [-0.15, 0.87, 4.3, 6.0, 7.2], "bonds_at_the_saddle": "C–H 1.54 Å", "log10_prefactor": 13.7}, {"step": "Si* + H* → SiH*", "times": "9/5", "rev-vdW-DF2": [0.16, 6.2, 7.5, 8.4], "r²SCAN+rVV10": [0.1, 0.6, 7.0, 8.1, 8.9], "optB88-vdW": [0.11, 0.63, 6.7, 7.9, 8.7], "RPBE": [-0.01, 0.54, 7.7, 8.7, 9.4], "bonds_at_the_saddle": "Si–H 1.54 Å", "log10_prefactor": 13.4}, {"step": "SiH* + 2 H* → SiH3*, with no saddle by assumption", "times": "9/5", "note": "Many starts of SiH3* fell apart as they relaxed on the learned potential PET-MAD, so the simulation lets it split and rejoin with no saddle, beside any path that has one. DFT didn't test that.", "reaction_energy_eV": {"rev-vdW-DF2": 0.42, "r²SCAN+rVV10": 0.36, "optB88-vdW": 0.41, "RPBE": 0.39}}, {"step": "acac* + SiH3* → SiH3OC(CH3)(CHC(CH3)(O))*", "times": "9/5", "note": "Its top isn't a converged saddle, but is held where a learned potential's was. In DFT further bonds parted beyond its top.", "rev-vdW-DF2": [1.91, 2.01, -7.9, -3.9, -1.1], "r²SCAN+rVV10": [1.95, 2.17, -9.7, -5.3, -2.3], "optB88-vdW": [1.52, 1.64, -4.0, -0.6, 1.7], "RPBE": [0.91, 0.91, 4.8, 6.8, 8.2], "log10_prefactor": 13.8}, {"step": "SiH3OC(CH3)(CHC(CH3)(O))* → SiH3OC(CH3)(CHC(CH3)(O))(g)", "times": "9/5", "rev-vdW-DF2": [0.89, 0.89, 7.9, 9.5, 10.6], "r²SCAN+rVV10": [1.18, 1.18, 4.9, 7.0, 8.4], "optB88-vdW": [1.04, 1.04, 6.4, 8.2, 9.5], "RPBE": [-0.5, 0.0, 13.0, 13.1, 13.1], "log10_prefactor": 17.3}, {"step": "Co* → Co(s)", "reaction_energy_eV": {"rev-vdW-DF2": -1.03, "r²SCAN+rVV10": -0.95, "optB88-vdW": -0.98, "RPBE": -0.94}}]}, {"dose": "SiH4", "sum": "9/5 SiH4(g) + 64/5 C* → 4 CHCC* + 4/5 CH4(g) + 9/5 Si*", "steps": [{"step": "SiH4(g) → SiH4*", "times": "9/5", "rev-vdW-DF2": [-1.9, 0.0, 5.2, 5.1, 5.1], "r²SCAN+rVV10": [-2.02, 0.0, 5.2, 5.1, 5.1], "optB88-vdW": [-1.65, 0.0, 5.2, 5.1, 5.1], "RPBE": [-1.03, 0.0, 5.2, 5.1, 5.1]}, {"step": "SiH4* → SiH* + 3 H*, with no saddle by assumption", "times": "9/5", "note": "Many starts of SiH4* fell apart as they relaxed on the learned potential PET-MAD, so the simulation lets it split and rejoin with no saddle, beside any path that has one. DFT didn't test that.", "reaction_energy_eV": {"rev-vdW-DF2": -0.74, "r²SCAN+rVV10": -0.64, "optB88-vdW": -0.73, "RPBE": -0.69}}, {"step": "SiH* → Si* + H*", "times": "9/5", "rev-vdW-DF2": [-0.16, 7.9, 8.8, 9.5], "r²SCAN+rVV10": [-0.1, 0.5, 8.0, 8.9, 9.6], "optB88-vdW": [-0.11, 7.9, 8.8, 9.5], "RPBE": [0.01, 0.55, 7.5, 8.5, 9.2], "bonds_at_the_saddle": "Si–H 1.54 Å", "log10_prefactor": 13.3}, {"step": "C* + H* → CH*", "times": "24/5", "rev-vdW-DF2": [-0.28, 0.75, 5.6, 7.0, 8.0], "r²SCAN+rVV10": [-0.4, 0.82, 4.9, 6.4, 7.5], "optB88-vdW": [-0.33, 0.76, 5.5, 7.0, 8.0], "RPBE": [-0.44, 0.75, 5.6, 7.0, 8.0], "bonds_at_the_saddle": "C–H 1.66 Å", "log10_prefactor": 13.7}, {"step": "CH* + H* → CH2*", "times": "4/5", "rev-vdW-DF2": [0.38, 0.57, 7.3, 8.4, 9.1], "r²SCAN+rVV10": [0.24, 0.61, 6.9, 8.0, 8.8], "optB88-vdW": [0.37, 0.59, 7.1, 8.2, 9.0], "RPBE": [0.31, 0.56, 7.4, 8.4, 9.2], "bonds_at_the_saddle": "C–H 1.58 Å", "log10_prefactor": 13.4}, {"step": "CH2* + H* → CH3*", "times": "4/5", "rev-vdW-DF2": [-0.1, 0.55, 7.5, 8.6, 9.4], "r²SCAN+rVV10": [-0.29, 0.56, 7.5, 8.6, 9.3], "optB88-vdW": [-0.14, 0.55, 7.5, 8.6, 9.4], "RPBE": [-0.22, 0.55, 7.6, 8.7, 9.4], "bonds_at_the_saddle": "C–H 1.71 Å", "log10_prefactor": 13.5}, {"step": "CH3* + H* → CH4*", "times": "4/5", "rev-vdW-DF2": [0.22, 1.1, 2.5, 4.6, 6.1], "r²SCAN+rVV10": [0.35, 1.29, 0.4, 2.9, 4.7], "optB88-vdW": [0.06, 1.04, 3.2, 5.2, 6.6], "RPBE": [-0.34, 0.93, 4.4, 6.2, 7.5], "bonds_at_the_saddle": "C–H 1.57 Å", "log10_prefactor": 14.3}, {"step": "CH4* → CH4(g)", "times": "4/5", "rev-vdW-DF2": [0.13, 0.13, 11.5, 11.5, 11.5], "r²SCAN+rVV10": [0.16, 0.16, 11.1, 11.2, 11.2], "optB88-vdW": [0.17, 0.17, 11.0, 11.1, 11.2], "RPBE": [-0.06, 0.0, 13.0, 13.1, 12.9], "log10_prefactor": 12.6}, {"step": "2 C* → C2*", "times": "4", "rev-vdW-DF2": [-0.29, 1.16, 1.1, 3.2, 4.8], "r²SCAN+rVV10": [-1.29, 0.87, 4.3, 5.9, 7.0], "optB88-vdW": [-0.31, 1.18, 0.9, 3.1, 4.6], "RPBE": [-0.58, 1.06, 2.2, 4.2, 5.5], "bonds_at_the_saddle": "C–C 1.90 Å", "log10_prefactor": 13.5}, {"step": "C2* + CH* → CHCC*", "times": "4", "rev-vdW-DF2": [-0.15, 0.91, 3.1, 4.8, 6.0], "r²SCAN+rVV10": [-0.31, 0.83, 3.9, 5.5, 6.6], "optB88-vdW": [-0.1, 0.93, 2.9, 4.6, 5.9], "RPBE": [-0.17, 0.92, 3.0, 4.7, 5.9], "bonds_at_the_saddle": "C–C 2.19 Å", "log10_prefactor": 12.8}]}]}, "competing_reactions": {"fastest_steps_of_each_reactant_and_ligand": {"Co(acac)2*": [{"step": "Co(acac)2* → Co(CH3C(O)CHC(CH2)O)(acac)* + H*", "values": "as above"}, {"step": "Co(acac)2* → Co(acac)* + acac*", "note": "Its top isn't a converged saddle, but is held where a learned potential's was.", "rev-vdW-DF2": [0.16, 0.1, 2.2, 3.7], "r²SCAN+rVV10": [-0.04, 0.97, 2.6, 4.3, 5.5], "optB88-vdW": [0.28, 1.38, -1.8, 0.7, 2.4], "RPBE": [0.0, 1.44, -2.4, 0.2, 2.0], "log10_prefactor": 12.8}, {"step": "Co(acac)2* + H* → Co(acac)* + Hacac*", "note": "Its top isn't a converged saddle, but is held where a learned potential's was.", "rev-vdW-DF2": [0.85, -3.3, -0.1, 2.2], "r²SCAN+rVV10": [0.94, 1.54, -2.3, 0.8, 2.9], "optB88-vdW": [0.96, 1.66, -3.6, -0.4, 1.9], "RPBE": [0.6, 1.37, -0.5, 2.2, 4.1], "log10_prefactor": 14.3}, {"step": "Co(acac)2* → Co(acac)2(g)", "rev-vdW-DF2": [2.58, 2.58, -6.7, -1.8, 1.6], "r²SCAN+rVV10": [2.63, 2.63, -7.2, -2.3, 1.2], "optB88-vdW": [2.51, 2.51, -6.0, -1.3, 2.0], "RPBE": [-1.26, 0.0, 13.0, 13.1, 13.1], "log10_prefactor": 20.8}], "SiH4*": [{"step": "SiH4* → SiH* + 3 H*, with no saddle by assumption", "values": "as above"}, {"step": "SiH4* → SiH4(g)", "rev-vdW-DF2": [1.9, 1.9, -5.7, -2.1, 0.3], "r²SCAN+rVV10": [2.02, 2.02, -7.0, -3.2, -0.6], "optB88-vdW": [1.65, 1.65, -3.0, 0.1, 2.2], "RPBE": [1.03, 1.03, 3.6, 5.5, 6.8], "log10_prefactor": 14.5}], "acac*": [{"step": "acac* → CH3C(O)CHC(CH2)O* + H*", "rev-vdW-DF2": [-0.12, 0.85, 5.8, 7.1, 8.1], "r²SCAN+rVV10": [-0.06, 0.93, 4.9, 6.4, 7.5], "optB88-vdW": [0.0, 0.94, 4.8, 6.3, 7.4], "RPBE": [0.15, 1.02, 3.9, 5.6, 6.8], "bonds_at_the_saddle": "C–H 1.54 Å", "log10_prefactor": 14.6}]}, "the_precursor_alone": {"about": "One dose and purge of the precursor on the clean face at 400 °C, in rev-vdW-DF2's simulation.", "gases_given_off_less_taken_up_per_nm2": {"H2(g)": 16, "CO(g)": 9.0, "Co(acac)2(g)": -2.3, "CO2(g)": 0.14}, "left_on_each_nm2": {"C*": 14}, "one_of_its_routes": "Co(acac)2(g) → Co(s) + 4 CO(g) + 7 H2(g) + 6 C*", "steps": [{"step": "Co(acac)2(g) → Co(acac)2*", "values": "as above"}, {"step": "Co(acac)2* → Co(CH3C(O)CHC(CH2)O)(acac)* + H*", "values": "as above"}, {"step": "Co(CH3C(O)CHC(CH2)O)(acac)* → Co(acac)* + CH3C(O)CHC(CH2)O*", "values": "as above"}, {"step": "Co(acac)* → Co(CH3C(O)CHC(CH2)O)* + H*", "rev-vdW-DF2": [-0.4, 0.44, 9.1, 9.8, 10.3], "r²SCAN+rVV10": [-0.47, 0.38, 9.8, 10.4, 10.8], "optB88-vdW": [-0.26, 0.45, 9.0, 9.7, 10.2], "RPBE": [-0.11, 0.32, 10.4, 10.9, 11.2], "bonds_at_the_saddle": "C–H 1.44 Å", "log10_prefactor": 13.7}, {"step": "Co(CH3C(O)CHC(CH2)O)* → Co* + CH3C(O)CHC(CH2)O*", "rev-vdW-DF2": [0.38, 0.68, 4.9, 6.2, 7.1], "r²SCAN+rVV10": [0.38, 0.38, 8.3, 9.0, 9.5], "optB88-vdW": [0.34, 0.62, 5.5, 6.7, 7.5], "RPBE": [0.35, 0.68, 4.8, 6.1, 7.0], "bonds_at_the_saddle": "Co–O 2.65 Å", "log10_prefactor": 12.1}, {"step": "CH3C(O)CHC(CH2)O* → CH2C(O)CHC(CH2)O* + H*", "times": "2", "values": "as above"}, {"step": "CH2C(O)CHC(CH2)O* → CH2C(O)CHC(CH)O* + H*", "times": "2", "values": "as above"}, {"step": "CH2C(O)CHC(CH)O* → CH2C(O)CHC(C)O* + H*", "times": "2", "values": "as above"}, {"step": "CH2C(O)CHC(C)O* → CC(O)CHCO* + CH2*", "times": "2", "rev-vdW-DF2": [0.73, 0.98, 3.9, 5.6, 6.8], "r²SCAN+rVV10": [1.36, 1.36, -0.2, 2.2, 3.9], "optB88-vdW": [0.77, 1.02, 3.5, 5.2, 6.5], "RPBE": [0.57, 1.0, 3.7, 5.4, 6.6], "bonds_at_the_saddle": "C–C 2.04 Å", "log10_prefactor": 14.2}, {"step": "CC(O)CHCO* → OCCHCO* + C*", "times": "2", "rev-vdW-DF2": [-0.1, 0.62, 6.8, 7.9, 8.6], "r²SCAN+rVV10": [0.21, 0.81, 4.8, 6.2, 7.2], "optB88-vdW": [-0.12, 0.62, 6.8, 7.9, 8.6], "RPBE": [0.04, 0.74, 5.5, 6.8, 7.7], "bonds_at_the_saddle": "C–C 1.92 Å", "log10_prefactor": 13.3}, {"step": "OCCHCO* → CHCO* + CO*", "times": "2", "rev-vdW-DF2": [-0.78, 0.45, 9.2, 10.0, 10.6], "r²SCAN+rVV10": [-0.72, 8.6, 9.5, 10.1], "optB88-vdW": [-0.73, 0.47, 8.9, 9.8, 10.4], "RPBE": [-0.91, 0.27, 11.1, 11.5, 11.9], "bonds_at_the_saddle": "C–C 1.73 Å", "log10_prefactor": 13.9}, {"step": "CHCO* → CO* + CH*", "times": "2", "rev-vdW-DF2": [-0.47, 0.44, 8.9, 9.7, 10.2], "r²SCAN+rVV10": [-0.01, 0.66, 6.5, 7.7, 8.5], "optB88-vdW": [-0.53, 0.42, 9.1, 9.8, 10.3], "RPBE": [0.37, 9.6, 10.3, 10.7], "bonds_at_the_saddle": "C–C 1.76 Å", "log10_prefactor": 13.5}, {"step": "CO* → CO(g)", "times": "4", "rev-vdW-DF2": [1.79, 1.79, -2.8, 0.4, 2.6], "r²SCAN+rVV10": [1.69, 1.69, -1.8, 1.2, 3.3], "optB88-vdW": [1.71, 1.71, -2.0, 1.0, 3.2], "RPBE": [1.22, 1.22, 3.2, 5.3, 6.8], "log10_prefactor": 16.1}, {"step": "CH2* → CH* + H*", "times": "2", "values": "as above"}, {"step": "CH* → C* + H*", "times": "4", "values": "as above"}, {"step": "2 H* → H2*, with no saddle by assumption", "times": "7", "note": "Many starts of H2* fell apart as they relaxed on the learned potential PET-MAD, so the simulation lets it split and rejoin with no saddle, beside any path that has one. DFT didn't test that.", "reaction_energy_eV": {"rev-vdW-DF2": 0.81, "r²SCAN+rVV10": 0.94, "optB88-vdW": 0.78, "RPBE": 0.78}}, {"step": "H2* → H2(g)", "times": "7", "rev-vdW-DF2": [0.29, 0.29, 11.6, 12.0, 12.3], "r²SCAN+rVV10": [0.34, 0.34, 11.0, 11.6, 11.9], "optB88-vdW": [0.22, 0.22, 12.4, 12.7, 12.9], "RPBE": [0.02, 0.02, 13.0, 13.1, 13.1], "log10_prefactor": 14.6}, {"step": "Co* → Co(s)", "values": "as above"}]}, "by_thermodynamics": {"about": "Each reactant's most favourable overall reaction by itself or with the film, whatever its rate, among the calculated solids and this network's gases, by rev-vdW-DF2's free energy at 300 °C.", "Co(acac)2": {"reaction": "Co(acac)2(g) → Co(s) + 9/2 C(s) + 2 CO2(g) + 7/2 CH4(g)", "electronic energy, and free energy at 200, 300 and 400 °C with each gas at 1 bar, in eV": {"rev-vdW-DF2": [-2.98, -6.06, -6.64, -7.2], "r²SCAN+rVV10": [-2.51, -5.58, -6.16, -6.72], "optB88-vdW": [-2.88, -5.96, -6.53, -7.1], "RPBE": [-3.25, -6.33, -6.91, -7.47]}, "agreement": "The functionals agree on the sign at 300 °C, where they differ by up to 0.75 eV, or 11% of its mean size."}, "SiH4": {"reaction": "2 Co(s) + SiH4(g) → Co2Si(s) + 2 H2(g)", "electronic energy, and free energy at 200, 300 and 400 °C with each gas at 1 bar, in eV": {"rev-vdW-DF2": [-1.54, -2.03, -2.12, -2.22], "r²SCAN+rVV10": [-1.23, -1.73, -1.82, -1.91], "optB88-vdW": [-1.3, -1.8, -1.89, -1.98], "RPBE": [-1.2, -1.69, -1.78, -1.87]}, "agreement": "The functionals agree on the sign at 300 °C, where they differ by up to 0.34 eV, or 18% of its mean size."}}, "decomposition_in_the_gas": {"method": "Single points in Gaussian bases in our DFT code, on PBE0-D3(BJ) structures, for the single steps that a search with the learned potential OrbMol-v2 found likeliest. Saddles have transition-state theory's rates, and bonds that break without one a ceiling, from rejoining at every collision. The rates are for 10 Pa of the vapour in 100 Pa of N2, and are forward ones alone, so less is lost where the products rejoin. Surfaces, chains and routes of several steps aren't counted, and can be far faster. Against 5 measured rates of silanes' and aluminium alkyls' eliminations at high pressure, the rates were off by a mean factor of 18.1 in ωB97M-V, 19.8 in PBE0-D3(BJ) and 86.0 in r²SCAN-D4. As free-energy barriers, in ωB97M-V, 8 differences between them of over 0.2 eV (0.68 on average) were 29% off, and 100% had the right sign. So ωB97M-V missed our pass mark (tenfold, with differences under 50% off and 85% right in sign). No transition metal's rate was checked, nor the slowing at low pressure. These rates aren't in the simulation.", "Co(acac)2": {"fastest_at_400_°C": "Co(acac)2 → Co(acac)(CH3) + CH3C(O)CHCO", "log10 of a ceiling on the calculated channels' forward rate per second at 200, 300 and 400 °C": {"ωB97M-V": [-13.3, -8.4, -4.9], "PBE0-D3(BJ)": [-13.6, -8.6, -5.1], "r²SCAN-D4": [-11.6, -6.2, -3.0], "ωB97M(2)": [-12.9, -8.0, -4.6]}}, "SiH4": {"fastest_at_400_°C": "SiH4 → SiH2 + H2", "doubts": ["This molecule is one of the check's. At 837 °C and high pressure, ωB97M-V's rate for single molecules is 7.4 times too slow."], "log10 of the calculated channels' forward rate per second at 200, 300 and 400 °C": {"ωB97M-V": [-13.9, -9.4, -6.3], "PBE0-D3(BJ)": [-14.8, -10.2, -6.9], "r²SCAN-D4": [-15.2, -10.5, -7.2], "ωB97M(2)": [-14.9, -10.2, -7.0], "CCSD(T)": [-14.4, -9.8, -6.7]}}}}, "simulated_growth": {"about": "Simulated every 25 °C. Growth is the metal's atoms a nm² in the last cycle, and counts from 0.15. It's unlimited, as in chemical vapour deposition, if it's over 30 or if a dose of the precursor by itself still deposits over a quarter as much after 200 to 1,900 s of it, on the shared steps, which lack any traps or routes that this cycle's add. That deposit may then still be changing, by tenfold or more. What one reactant deposits otherwise is named at about that share, and etching is a net loss of the metal. Such rates assume an endless supply of gas. Self-limited growth needn't be saturated, since the cycle may clear the residues that stop a reactant by itself. A window is where growth is self-limited, the metal's share of the deposit is within 9 at.% of the film's, the precursor doesn't go on depositing with its residues, and no foreign solid is named. One is named only if it's favoured at the end of every dose (in unlimited growth, of the precursor's), among the elements and the incomplete set of compounds, nearly all binary, that were calculated. The face also has to hold over one atom a nm² of each of its foreign elements, even if only in whole ligands, so a solid may be favoured within a window too. Of several, the one that gains most for each of its atoms is named, though another may be more stable. All four functionals put every checked deposition from a halide, a carbonyl or RuO4 too far uphill, by about half of its enthalpy's mean size, so a lack of growth, or etching, may be false even where they agree.", "doubt": "With no Hubbard U, rev-vdW-DF2 forms CoO from its elements with a static energy of -1.58 eV, 32% less in size than r²SCAN+rVV10's -2.33, so it may miss an oxide. The precursor's carbon has no sink in the model's main runs, so any that stays shuts the face, and limits the growth by assumption. A lack of deposition by the precursor alone, or a window's upper end, is therefore no sign that it's stable. In the other limit, if its carbon can also become graphite with no barrier, which may be too easy, the precursor alone first goes on depositing at 150 °C in rev-vdW-DF2. Only bare C atoms and chains become graphite, so any other fragments can jam the face, and delay that by over 100 K. Each functional takes free Co(acac)2 at its own lowest spin, with 1 unpaired electron in rev-vdW-DF2, but 3 in r²SCAN+rVV10. On the face they all began from rev-vdW-DF2's spin, so one that favours another may bind it too weakly, by up to several tenths of an eV. Near or below the simulated amounts of C*, DFT's layers rebuild the face or react, so their saturation is unsure, and a real face may go on reacting.", "rev-vdW-DF2": {"outcomes": {"50 to 650 °C": "no growth of Co, with solid Si favoured"}, "°C": [100, 150, 200, 250, 300, 350, 400], "Co in a cycle": [0, 0, 0, 0, 0, 0, 0], "Co from the precursor alone, with no sink for its carbon": [0, 0, 0, 0, 0, 0, 0], "Co from the precursor alone, if its residues can form solids, and its carbon graphite, with no barrier": [0, 0.22, 7.0, 100, 940, 5800, 26000], "C left in broken ligands by its first dose": [12, 12, 14, 14, 14, 14, 14], "at_400_°C_where_the_cycles_give_no_growth": {"left_on_each_nm2": {"Si*": 19, "C*": 14}, "most_limiting_step": "The face is still slowly filling with C, of which the doses remove less than they bring."}}, "r²SCAN+rVV10": {"outcomes": {"50 to 75 °C": "no growth of Co, with solid SiO2 favoured", "100 to 650 °C": "no growth of Co, with solid Si favoured"}, "°C": [100, 150, 200, 250, 300, 350, 400], "Co in a cycle": [0, 0, 0, 0, 0, 0, 0], "Co from the precursor alone, with no sink for its carbon": [0, 0, 0, 0, 0, 0, 0], "Co from the precursor alone, if its residues can form solids, and its carbon graphite, with no barrier": [0, 0.0071, 0.5, 5.6, 33, 21, 8.0], "C left in broken ligands by its first dose": [12, 12, 13, 12, 12, 11, 9.0], "at_400_°C_where_the_cycles_give_no_growth": {"left_on_each_nm2": {"Si*": 19, "C2*": 4.2, "C*": 0.98, "CHCC*": 0.23}, "most_limiting_step": "Co(acac)2* → Co(CH3C(O)CHC(CH2)O)(acac)* + H*, in the dose and purge of Co(acac)2. Its barrier on the bare face is 0.38 eV. Made ten times faster both ways, it raises the growth a few cycles later from 4e-07 to 4e-06, the most of 19 tried that pile up no residue. Over the last 20 of 200 more cycles the mean growth is 4.5e-07 with that haste, and 4.5e-08 without."}}, "optB88-vdW": {"outcomes": {"50 to 650 °C": "no growth of Co, with solid Si favoured"}, "°C": [100, 150, 200, 250, 300, 350, 400], "Co in a cycle": [0, 0, 0, 0, 0, 0, 0], "Co from the precursor alone, with no sink for its carbon": [0, 0, 0, 0, 0, 0, 0], "Co from the precursor alone, if its residues can form solids, and its carbon graphite, with no barrier": [0.017, 0.68, 18, 220, 1300, 1200, 58], "C left in broken ligands by its first dose": [11, 11, 14, 14, 13, 13, 14], "at_400_°C_where_the_cycles_give_no_growth": {"left_on_each_nm2": {"Si*": 19, "C*": 14, "C2*": 0.058}, "most_limiting_step": "The face is still slowly filling with C, of which the doses remove less than they bring."}}, "RPBE": {"outcomes": {"50 to 650 °C": "no growth of Co, with solid Si favoured"}, "°C": [100, 150, 200, 250, 300, 350, 400], "Co in a cycle": [0, 0, 0, 0, 0, 0, 0], "Co from the precursor alone, with no sink for its carbon": [0, 0, 0, 0, 0, 0, 0], "Co from the precursor alone, if its residues can form solids, and its carbon graphite, with no barrier": [0, 0, 0, 0, 0, 0, 0], "C left in broken ligands by its first dose": [0, 0, 0, 0, 0, 0, 0], "at_400_°C_where_the_cycles_give_no_growth": {"left_on_each_nm2": {"Si*": 19}}}, "rev-vdW-DF2, if every adsorbate crowds every other": {"50 to 75 °C": "no growth of Co, with solid SiO2 favoured", "100 to 125 °C": "no growth of Co, with solid C favoured", "150 to 650 °C": "no growth of Co, with solid CoSi favoured"}}, "one_simulated_cycle": {"about": "Cycle 100 of rev-vdW-DF2's simulation at 400 °C, on each nm². Only the largest amounts are given.", "doses": [{"dose": "Co(acac)2", "gases_given_off_less_taken_up": {}, "left_after_its_purge": {"Si*": 19, "C*": 14}}, {"dose": "SiH4", "gases_given_off_less_taken_up": {}, "left_after_its_purge": {"Si*": 19, "C*": 14}}]}, "simulated_window_up_to_400_°C": {"rev-vdW-DF2": "none", "r²SCAN+rVV10": "none", "optB88-vdW": "none", "RPBE": "none", "agreement": "No functional has one.", "rev-vdW-DF2, if every adsorbate crowds every other": "none"}}